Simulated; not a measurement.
{"formula": "Cs3BO3", "space_group": "Pbam", "property": "electric field gradients and quadrupole couplings", "method": {"name": "r²SCAN", "program": "dft", "known_error": "In our tests on 74 crystals, 83 quadrupole couplings of various elements lay typically 10% from the measured ones, and within 25% four times in five, though small ones can be far off."}, "notes": ["The gradients are for atoms at rest. Vzz is the tensor's principal value of largest size. A coupling is the size of eQVzz/h, for the isotope's tabulated quadrupole moment Q (Stone, IAEA, INDC(NDS)-0833, 2021). A site's number counts its element's sites in the structure's order.", "The remaining notes are on the crystal's structure and ground state.", "A real form can lie above another if it is made at high pressure or temperature. DFT can also misrank two forms, as r²SCAN puts rutile above anatase, and hcp Co above bcc.", "The gap in r²SCAN is typically 20 to 30% too narrow, by our tests."], "caution": "Some of these results are doubtful; see the notes after them.", "values": {"sites": {"Cs1": {"Vzz_1e21_V_per_m2": 11.3, "asymmetry": 0.45, "isotope": "133Cs", "quadrupole_coupling_size_MHz": 0.938, "highest_NQR_line_MHz": 0.197}, "Cs2": {"Vzz_1e21_V_per_m2": 11.2, "asymmetry": 0.33, "isotope": "133Cs", "quadrupole_coupling_size_MHz": 0.933, "highest_NQR_line_MHz": 0.198}, "Cs3": {"Vzz_1e21_V_per_m2": 14.1, "asymmetry": 0.92, "isotope": "133Cs", "quadrupole_coupling_size_MHz": 1.17, "highest_NQR_line_MHz": 0.228}, "Cs4": {"Vzz_1e21_V_per_m2": -14.2, "asymmetry": 1.0, "isotope": "133Cs", "quadrupole_coupling_size_MHz": 1.18, "highest_NQR_line_MHz": 0.225}, "Cs5": {"Vzz_1e21_V_per_m2": -9.81, "asymmetry": 0.48, "isotope": "133Cs", "quadrupole_coupling_size_MHz": 0.814, "highest_NQR_line_MHz": 0.17}, "B1": {"Vzz_1e21_V_per_m2": 2.58, "asymmetry": 0.01, "Vzz_axis": "at 89° to its shortest bond (to O)", "isotope": "11B", "quadrupole_coupling_size_MHz": 2.54, "highest_NQR_line_MHz": 1.27}, "B2": {"Vzz_1e21_V_per_m2": 2.59, "asymmetry": 0.01, "Vzz_axis": "at 89° to its shortest bond (to O)", "isotope": "11B", "quadrupole_coupling_size_MHz": 2.54, "highest_NQR_line_MHz": 1.27}, "O1": {"Vzz_1e21_V_per_m2": -6.31, "asymmetry": 0.39, "isotope": "17O", "quadrupole_coupling_size_MHz": 3.91, "highest_NQR_line_MHz": 1.14}, "O2": {"Vzz_1e21_V_per_m2": -6.33, "asymmetry": 0.41, "isotope": "17O", "quadrupole_coupling_size_MHz": 3.92, "highest_NQR_line_MHz": 1.14}, "O3": {"Vzz_1e21_V_per_m2": -5.99, "asymmetry": 0.48, "isotope": "17O", "quadrupole_coupling_size_MHz": 3.71, "highest_NQR_line_MHz": 1.07}, "O4": {"Vzz_1e21_V_per_m2": -6.09, "asymmetry": 0.49, "isotope": "17O", "quadrupole_coupling_size_MHz": 3.77, "highest_NQR_line_MHz": 1.08}}}, "structure": {"cell": {"a": 11.004, "b": 11.061, "c": 10.469}, "sites": [["Cs", "4e", 0, 0, 0.184], ["Cs", "4f", 0, 0.5, 0.3154], ["Cs", "4g", 0.0193, 0.3308, 0], ["Cs", "4h", 0.1691, 0.0156, 0.5], ["Cs", "8i", 0.2467, 0.744, 0.2495], ["B", "4g", 0.2441, 0.5338, 0], ["B", "4h", 0.0342, 0.7556, 0.5], ["O", "4g", 0.1655, 0.1214, 0], ["O", "4h", 0.1204, 0.6638, 0.5], ["O", "8i", 0.0069, 0.1971, 0.3839], ["O", "8i", 0.1977, 0.4919, 0.1162]], "relaxed_in": "r²SCAN", "starting_structure": "a calculated one from the Materials Project"}, "ground_state": {"method": "r²SCAN", "program": "dft", "energy_above_hull_meV_per_atom": 6, "magnetic_order": "none"}, "notes_on_the_results": {"notes": ["By Löwdin's projections, B1's p orbital along the axis of Vzz holds 0.58 electrons, and the two across it 0.65 each on average; B2's p orbital along the axis of Vzz holds 0.58 electrons, and the two across it 0.65 each on average. These counts move charge from anions to cations, so they compare only between sites with like neighbours, and to about 0.03 electron. In our tests an imbalance of under 0.2 electron followed the gradient poorly.", "Where the asymmetry is near 1, Vzz's sign and axis say little.", "The remaining notes are on the crystal's structure and ground state.", "The crystal lies 6 meV per atom above another structure of this formula, one from our own calculations in space group Cmcm."]}, "run_times": {"this_property": ["r²SCAN single point with electric field gradients (56 atoms, 36 k-points): 24 s on 16 vCPUs (AMD EPYC).", "r²SCAN single point (56 atoms, 36 k-points): 46 s on 16 vCPUs (AMD EPYC).", "Together these used 19 vCPU-minutes."]}}